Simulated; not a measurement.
{"formula": "La3ONS2", "space_group": "C2/m", "property": "point defect", "of": {"defect": "N vacancy"}, "method": {"name": "r²SCAN supercell at one k-point, searched from several starting structures in PBEsol, corrected for its size, and set against HSE06's band edges", "program": "VASP 6.6.1, with our DFT code for the band edges and the permittivity, and pydefect 0.10.1 for the correction", "known_error": "Seven anion vacancies' levels were 0.6 eV from measured ones on average; formation energies were 0.5 eV off for Schottky and Frenkel pairs, nearly all in halides, and a like calculation of neutral oxygen vacancies was 0.8 eV off."}, "notes": ["Charges from +3 to +1 were calculated, in a supercell of 56 atoms whose images lie 10.0 Å apart. There, at one mean-value k-point, away from Γ, VASP relaxed six defect structures with PBEsol, and then, with r²SCAN, the best at each charge that the defect held. A relaxation stops, often at its first step in the second functional, once it is predicted to gain under 4 meV more in the first or 8 meV in the second, and that gain is counted. One that runs out of steps may have up to 50 meV left. The size correction (after Kumagai and Oba) uses a static permittivity of 15.0 to 19.7 by axis.", "The remaining notes are on the crystal's structure and ground state.", "The gap in r²SCAN is typically 20 to 30% too narrow, by our tests."], "caution": "Some of these results are doubtful; see the notes after them.", "structure": {"cell": {"a": 15.88, "b": 4.091, "c": 10.07, "beta": 97.78}, "sites": [["La", "4i", 0.0447, 0, 0.2696], ["La", "4i", 0.2014, 0, 0.6706], ["La", "4i", 0.3854, 0, 0.0481], ["O", "4i", 0.4663, 0, 0.8565], ["N", "4i", 0.1013, 0, 0.8105], ["S", "4i", 0.2108, 0, 0.1552], ["S", "4i", 0.369, 0, 0.5235]], "relaxed_in": "r²SCAN", "starting_structure": "a calculated one, made by putting other elements into a structure from the Materials Project or the Crystallography Open Database and relaxing it with the learned potential PET-OMat"}, "values": {"host_band_gap_eV": 2.93, "stable_charges": [3, 2, 1, 0], "further_charges_may_be_stable": true, "transition_levels": [{"charges": "+3/+2", "above_valence_band_eV": 1.39, "below_conduction_band_eV": 1.54}, {"charges": "+2/+1", "above_valence_band_eV": 2.4, "below_conduction_band_eV": 0.52}, {"charges": "+1/0", "above_valence_band_eV": null, "below_conduction_band_eV": null}], "formation_energy_with_fermi_level_at_valence_band_top_eV": {"+3": -4.82, "+2": -3.43, "+1": -1.03, "0": null}, "formation_energy_with_fermi_level_in_mid_gap_eV": -0.5, "growth_for_these_energies": {"favours_the_defect": "most", "chemical_potentials_from_elements_at_0_K_eV": {"N": -2.16}, "in_equilibrium_with": ["solid La₄N₂S₃ from the Materials Project", "solid LaS from the Materials Project", "solid La₃N₂S from OQMD"]}, "opposite_growth": {"chemical_potentials_from_elements_at_0_K_eV": {"N": -1.03}, "in_equilibrium_with": ["N₂ gas at 1000 K and 1 bar"], "adds_to_formation_energy_eV": 1.13}, "unpaired_electrons": {"+3": 0, "+2": 1, "+1": 0}, "capture_of_a_carrier": {"charge_before": 3, "captures": "electron", "zero_phonon_line_eV": 1.54, "relaxation_energy_eV": 0.6, "mean_phonon_energy_meV": 28, "huang_rhys_factor": 21.0, "classical_barrier_to_nonradiative_capture_eV": 0.38, "emission_peak_if_radiative_eV": 0.94, "emission_width_at_300_K_eV": 0.43}}, "ground_state": {"method": "r²SCAN", "program": "our DFT code", "energy_above_hull_meV_per_atom": 4, "magnetic_order": "none"}, "notes_on_the_results": {"notes": ["Aligned by the mean electrostatic potential, HSE06's valence-band top lies 0.47 eV below r²SCAN's, and its conduction-band bottom 0.16 eV above r²SCAN's, whose gap is 2.29 eV with the supercell's settings. Unless it is said below, a deep level stays put while those edges move, so its depth changes by that edge's shift.", "The level (+1/0) isn't settled: at a charge of 0, its electron might trap itself in so polar a crystal, and no distortion that would trap it was calculated. It isn't known whether the defect can turn negative.", "At a charge of +3, its 4 nearest La (at first 2.26 to 2.49 Å away) move by 0.2 to 0.6 Å outwards. At a charge of +2, with one unpaired electron and 84% of the atoms' spin on four La, its 4 nearest La (at first 2.26 to 2.49 Å away) move about 0.2 Å outwards. At a charge of +1, its 4 nearest La (at first 2.26 to 2.49 Å away) move about 0.2 Å outwards.", "These energies put the crystal 4 meV per atom above its competing phases of other formulas, which is within the functional's error, so it is taken as level with them, which narrows the chemical potentials' range or fixes them.", "At a charge of +3 the defect can capture an electron from the conduction-band bottom, which frees 1.54 eV. The atoms then move, by 3.6 amu^½ Å in mass-weighted distance, and give 0.60 eV to phonons, so the emission peaks at 0.94 eV. Of that relaxation, 0.23 eV is the correction for the cell's size, mostly for the ions' polarisation beyond it. The motion and its forces are only those within the cell. By the forces that set off that motion, the phonons' mean energy is 28 meV, and so the Huang–Rhys factor is 21. That makes the band 0.31 eV wide at half its height in the cold, and 0.43 eV at 300 K. The two states' parabolas cross 0.38 eV up, which is the classical barrier to capture without light. Any error in HSE06's gap passes into these energies. Stiff modes rule the phonons' mean energy, so the Huang–Rhys factor is a lower bound. In our tests in GaN, this method's emission peaks were 0.15 to 0.9 eV too low.", "Much of the conduction-band bottom lies on La, whose 4f levels r²SCAN misplaces, so the defect's levels are less sure than usual.", "These further numbers aren't settled. With a calculated band mass of 1 free-electron masses, a hydrogen-like model would bind the electron at a charge of 0 by roughly 0.045 eV.", "These numbers aren't settled, and are only for information. With the Fermi level at the valence-band top, the formation energy came out at 1.85 eV or less at a charge of 0. A bound isn't a run's energy, but that of the next charge with a weakly bound carrier added.", "N₂ and O₂ are taken as no richer than at 1000 K and 1 bar, and all else is at 0 K. With the Fermi level less than 1.72 eV above the valence-band top its energy is below zero, so it would form until it had pushed the Fermi level back.", "HSE06 often makes so wide a gap too narrow, by a few tenths of an eV or, in the widest, by over 2 eV, so levels may lie further from one edge or both than is given, and one just inside the true gap may be missed. The edges' error also passes into the formation energies of charged states, and of those with a shallow or localised carrier."]}, "run_times": {"this_property": ["Our DFT code, r²SCAN single point (14 atoms, 36 k-points): 15 s on 4 vCPUs (Intel Xeon).", "Our DFT code, HSE06 single point with band energies (14 atoms, 36 k-points, bands at 3 k-points): 3.4 min on 16 vCPUs (Intel Xeon).", "Our DFT code, r²SCAN single point with band energies (14 atoms, 60 k-points, bands at 4 k-points): 25 s on 4 vCPUs (Intel Xeon).", "Our DFT code, r²SCAN DFPT Γ-point phonons, permittivity and Born charges with their ground state (14 atoms, 60 k-points, further k-points of its own for the field's response): 52 s on 16 vCPUs (AMD EPYC).", "pydefect, finite-size charge corrections, 11 runs: 2 to 4 s each on 4 vCPUs (AMD EPYC), summing to 25 s.", "Its runs, timed or not, include those on the perfect crystal, and any on an element, but not those behind its hull of competing phases."]}}